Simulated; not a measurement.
{"formula": "YAu2Al3", "space_group": "P6/mmm", "property": "plasma frequency and Fermi velocity", "method": {"name": "r²SCAN", "program": "The DFT code and BoltzTraP2 26.3.1", "known_error": "In our tests on 28 metals, its plasma frequencies missed the measured ones by 13% in the median and were mostly too high, most of all in the magnets Fe and FeSn, at 1.7 and 2.6 times the measured."}, "notes": ["BoltzTraP2 interpolated the bands from 396 irreducible k-points. The sums over the Fermi surface are at 300 K, without spin–orbit coupling. The plasma frequency is Drude's, unscreened. All electrons are taken to have one mean free path λ, which isn't calculated. Correlations that make electrons heavier are left out."], "values": {"plasma_frequency_eV": 5.44, "rms_fermi_velocity_1e5_m_per_s": 9.22, "resistivity_times_mean_free_path_1e-16_ohm_m2": 15.7, "lowest_plasma_frequency_eV": 5.07, "highest_plasma_frequency_eV": 5.62, "resistivity_times_mean_free_path_along_best_axis_1e-16_ohm_m2": 14.3, "resistivity_times_mean_free_path_along_worst_axis_1e-16_ohm_m2": 19.5}, "structure": {"cell": {"a": 5.494, "c": 4.263}, "sites": [["Y", "1a", 0, 0, 0], ["Au", "2c", "1/3", "2/3", 0], ["Al", "3g", 0.5, 0, 0.5]], "relaxed_in": "r²SCAN", "starting_structure": "a calculated one from the Alexandria database"}, "ground_state": {"method": "r²SCAN", "program": "dft", "energy_above_hull_meV_per_atom": 66, "magnetic_order": "none"}, "notes_on_the_results": {"notes": ["The plasma frequency is 5.62 eV in the ab plane and 5.07 along c, with a root mean square of 5.44. On their own k-mesh, these sums have 0.25 states per eV and atom at the Fermi level.", "The resistivity times λ is 14.3 × 10⁻¹⁶ Ω m² in the ab plane and 19.5 along c, with a harmonic mean of 15.7.", "The remaining notes are on the crystal's structure and ground state.", "Another structure of this formula, one from Alexandria in space group C2/m, lies 43 meV per atom below the crystal."]}, "run_times": {"this_property": ["r²SCAN single point with band energies, 4 runs (6 atoms, 441 k-points): from 11 s (bands at 72 k-points) to 23 s (bands at 320 k-points) on 4 vCPUs (Intel Xeon), summing to 67 s.", "r²SCAN single point with band energies (6 atoms, 441 k-points, bands at 396 k-points): 9 s on 16 vCPUs (Intel Xeon).", "BoltzTraP2, band interpolation and Boltzmann transport, 3 runs (6 atoms, 4 bands): from 6 s (72 irreducible k-points) to 8 s (171 irreducible k-points) on 4 vCPUs (AMD EPYC), summing to 21 s.", "Together these used 8.3 vCPU-minutes."]}}